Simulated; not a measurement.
{"formula": "RbCuO2", "space_group": "Cmcm", "property": "surface energy and band edges", "of": {"face": "(1 1 0)", "termination": "Rb, with 2 O at 0.92 Å beneath it as cut"}, "method": {"name": "r²SCAN on a slab, with HSE06 for the band edges that are marked so", "program": "dft", "known_error": "In our tests on ten faces, ionisation energies were on average 0.4 eV off in HSE06 and 0.8 in r²SCAN, and up to 1.1 and 1.7 too low (MgO), and seven faces' affinities 0.3 and 0.4 eV off on average, and up to 0.9 and 1.2; the surface energy is untested."}, "notes": ["The band edges are the crystal's own, and leave out the face's states in the gap.", "The cut breaks 11.5 Rb–O (2.96 Å) bonds per nm², for the two new faces together.", "The slab is bare and stoichiometric. A learned potential (PET-OMat) chose its cut and starting positions, from which r²SCAN relaxed it, with its middle held. A reconstruction may have been missed.", "The remaining notes are on the crystal's structure and ground state.", "In our tests on oxides and fluorides of Cu or Ag that is beyond divalent, the gap in r²SCAN was typically 45 to 65% narrower than HSE06's, which may itself be too wide."], "values": {"surface_energy_J_per_m2": 0.21, "ionisation_energy_eV": 3.6, "electron_affinity_eV": 2.27, "ionisation_energy_hse06_eV": 4.72, "electron_affinity_hse06_eV": 1.7, "gap_at_face_eV": 1.2, "filled_surface_states_above_valence_top_eV": 0.12, "tensile_surface_stress_averaged_over_directions_N_per_m": 0.1, "outer_atoms_move_out_from_slab_middle_A": {"Rb": -0.09}}, "structure": {"cell": {"a": 4.84, "b": 11.878, "c": 5.407}, "sites": [["Rb", "4c", 0, 0.1915, 0.25], ["Cu", "4c", 0, 0.498, 0.25], ["O", "8f", 0, 0.3976, -0.0038]], "relaxed_in": "r²SCAN", "starting_structure": "a measured one from the Crystallography Open Database", "slab": {"atoms": 40, "thickness_A": 22.4, "surface_cell": {"a": 5.41, "b": 6.41, "gamma": 90.0}}}, "ground_state": {"method": "r²SCAN", "program": "dft", "energy_above_hull_meV_per_atom": 0, "magnetic_order": "none"}, "run_times": {"this_property": ["The learned potential PET-OMat, first guess at the structure, which DFT may not use (8 atoms): 8 s on 4 vCPUs (AMD EPYC).", "The learned potential PET-OMat, screening and relaxations of candidate slabs, 3 runs (at most 128 atoms): from 45 s (1 face) to 3.3 min (13 faces) on 16 vCPUs, summing to 4.8 min.", "r²SCAN relaxation in a fixed cell (24 atoms, 9 k-points, cell with vacuum, 4 steps): 50 s on 4 vCPUs (Intel Xeon Platinum 8124M).", "r²SCAN relaxation in a fixed cell, 5 runs (cell with vacuum): from 6 s (24 atoms, 12 k-points, 3 steps) to 33 s (64 atoms, 10 k-points, 4 steps) on 16 vCPUs, summing to 77 s.", "r²SCAN single point, 9 runs: from 9 s (8 atoms, 100 k-points) to 43 s (24 atoms, 16 k-points, cell with vacuum) on 4 vCPUs, summing to 3.4 min.", "r²SCAN single point, 3 runs (cell with vacuum): from 20 s (64 atoms, 18 k-points) to 29 s (40 atoms, 16 k-points) on 16 vCPUs, summing to 70 s.", "r²SCAN single point with band energies, 3 runs (cell with vacuum): from 43 s (40 atoms, 16 k-points, bands at 22 k-points) to 54 s (64 atoms, 18 k-points, bands at 18 k-points) on 16 vCPUs (Intel Xeon), summing to 2.3 min.", "r²SCAN single point with band energies, 2 runs (8 atoms, bands at 1 k-point): 8 s (135 k-points) and 8 s (48 k-points) on 4 vCPUs (Intel Xeon).", "HSE06 single point with band energies (8 atoms, 135 k-points, bands at 5 k-points): 10 s on 16 vCPUs (AMD EPYC).", "HSE06 single point, 3 runs (cell with vacuum): from 17 s (24 atoms, 9 k-points) to 69 s (40 atoms, 6 k-points) on 16 vCPUs, summing to 1.7 min.", "Together these used 3.4 vCPU-hours.", "These runs were for 3 cuts of its faces together."]}}